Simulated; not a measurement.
{"material": "amorphous Sb₃₈Ge₂₇S₃₅", "nominal_atomic_percent": {"Ge": 27.0, "S": 35.0, "Sb": 38.0}, "how_its_cells_were_made": "A learned potential (a NEP) cooled 6 melts of about 100 atoms (starting temperature 1200 K) at 0.7 K/ps, under 0.3 GPa, and another, PET-MAD, annealed them. VASP, in r²SCAN+rVV10 without spin, then relaxed each glass's atoms and volume at 0 K. The melts were cooled under a load, which was chosen to bring six trial glasses near their measured densities. So fast a quench leaves more disorder than a real glass has, and the composition may really crystallise or unmix.", "cell": "Number 1 of 6. One cell's values scatter about the glass's.", "atoms_in_the_cell": {"Ge": 27, "S": 35, "Sb": 38}, "structure": {"method": "A learned potential's quench, last relaxed in r²SCAN+rVV10 by our DFT code.", "cubic_cell_side_angstrom": 13.947, "positions_angstrom": {"Ge": [[3.7, 1.83, 12.71], [5.53, 5.93, 6.6], [6.1, 6.51, 1.32], [1.49, 3.92, 10.1], [9.3, 3.12, 10.43], [6.69, 3.37, 4.9], [10.76, 11.04, 8.47], [0.07, 10.02, 6.86], [11.44, 8.35, 5.39], [4.83, 12.1, 10.63], [7.9, 0.4, 3.04], [8.28, 10.62, 0.35], [7.41, 8.65, 5.01], [12.31, 5.68, 2.48], [7.66, 8.42, 13.18], [1.96, 3.53, 12.47], [3.89, 13.42, 7.4], [4.64, 8.97, 8.63], [6.81, 0.65, 0.79], [10.77, 0.38, 7.5], [2.31, 10.69, 5.86], [12.82, 9.29, 10.84], [10.83, 9.37, 12.38], [3.21, 2.2, 5.14], [9.57, 3.81, 2.64], [1.96, 6.79, 8.17], [4.01, 8.36, 3.46]], "S": [[5.45, 8.05, 13.43], [8.15, 5.14, 10.82], [12.65, 10.32, 5.11], [10.1, 12.29, 6.7], [11.3, 3.54, 9.18], [4.21, 1.67, 7.22], [2.85, 5.45, 13.17], [6.41, 1.0, 4.58], [8.38, 6.81, 0.62], [9.54, 8.8, 3.77], [7.34, 3.95, 2.71], [5.75, 10.09, 10.24], [7.99, 12.19, 3.82], [2.53, 8.75, 9.32], [6.43, 13.73, 10.76], [6.18, 8.59, 2.85], [10.44, 8.89, 7.67], [2.29, 12.98, 5.92], [7.55, 2.72, 8.83], [13.78, 7.75, 7.26], [3.07, 6.9, 2.09], [5.87, 7.15, 8.72], [10.53, 1.65, 0.05], [3.07, 12.69, 9.39], [4.42, 3.93, 4.33], [9.94, 0.2, 9.61], [3.63, 4.46, 9.49], [7.53, 6.46, 5.55], [1.51, 3.54, 6.12], [5.76, 12.32, 7.08], [10.47, 5.42, 3.89], [13.64, 6.64, 4.03], [1.57, 3.72, 2.3], [0.56, 5.96, 9.94], [3.88, 7.55, 5.6]], "Sb": [[2.41, 13.68, 13.67], [9.95, 12.06, 12.74], [12.07, 5.21, 12.39], [0.09, 12.72, 12.31], [2.97, 0.63, 2.66], [13.33, 11.31, 9.13], [4.43, 6.23, 11.35], [12.64, 12.59, 0.86], [13.69, 9.87, 1.1], [13.41, 0.37, 7.14], [3.85, 11.34, 12.98], [4.86, 2.47, 1.12], [7.67, 0.28, 8.54], [13.94, 6.69, 0.06], [8.77, 11.13, 10.25], [4.65, 12.3, 3.4], [8.56, 0.97, 12.66], [13.49, 2.89, 13.31], [11.46, 8.11, 0.79], [8.9, 8.31, 10.82], [9.72, 4.04, 13.9], [11.12, 4.4, 6.89], [0.95, 8.99, 12.51], [10.35, 1.38, 3.52], [0.12, 13.88, 3.03], [1.97, 5.58, 3.95], [2.43, 10.48, 3.19], [0.99, 1.39, 9.37], [12.77, 1.11, 11.22], [5.03, 2.41, 10.4], [4.9, 10.08, 6.26], [6.41, 4.24, 12.27], [9.76, 10.98, 2.64], [5.98, 12.06, 0.82], [13.19, 2.74, 5.57], [13.27, 2.73, 2.45], [12.05, 7.36, 9.09], [9.37, 2.23, 6.09]]}}, "density": {"method": "The volume that VASP's r²SCAN+rVV10 gave after the learned potential's quench.", "known_error": "It was about 4% under the measured density in 32 chalcogenide glasses and films.", "g_per_cm3": 4.72}, "thermal_conductivity": {"method": "Calculated by the harmonic theory of Allen and Feldman, in r²SCAN+rVV10 without spin, by our plane-wave PAW DFT code. That relaxed the cell's atoms again at its volume, to 0.003 eV/Å, and found its force constants by perturbation theory, at 300 eV and Γ. They were interpolated to 4×4×4 wavevectors. The long-ranged forces of the Born charges are left out in this cell, where the filled and empty levels at that k-point, which may be a defect's, lie within 0.5 eV, and the levels there are smeared by 0.05 eV. A mode's diffusivity sums its couplings to the others by the heat flux, and we gave that sum's delta function a Gaussian's standard deviation of 0.46 meV, which is four spacings of the lower half of the modes. The modes have Bose–Einstein statistics, and the structure is frozen at every temperature. Anharmonicity, the long free paths of sound waves, any electrons' heat and a film's interfaces are left out.", "known_error": "It usually reads low, and it failed its check on changes. For about 35 chalcogenide glasses and films at room temperature, it gave a median of about 0.75 of the measured value, and 0.6 to 1.15 for eight in ten. Most bulk selenides read about 0.7, as did Ge₂Sb₂Te₅, the best-measured film, while one laboratory's films and two Te-rich glasses mostly read high. It followed the changes among bulk Ge–Ga–Se glasses, but among like tellurides it did worse than assuming none. Other temperatures are unchecked, and many such glasses soften or crystallise below 600 K.", "at_300_k_w_per_m_k": 0.176, "along_x_y_and_z_at_300_k_w_per_m_k": [0.194, 0.171, 0.165], "by_temperature_w_per_m_k": {"100 K": 0.156, "150 K": 0.167, "200 K": 0.172, "250 K": 0.175, "300 K": 0.176, "400 K": 0.178, "500 K": 0.178, "600 K": 0.179}}, "run_times": ["r²SCAN+rVV10 relaxation, perturbation theory and Allen–Feldman sums in our DFT code (100 atoms): 646 s on 16 vCPUs (AMD EPYC)."]}